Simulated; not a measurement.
{"material": "ScGa on ZnO(0001)", "family": "contacts to zinc oxide and gallium oxide", "design": {"semiconductor": "ZnO", "face": "(0001)", "contact": "ScGa"}, "name": "ScGa on ZnO(0001)", "semiconductor": "ZnO", "semiconductor_face": "(0001)", "contact": "ScGa", "contact_structure": "relaxed from COD 2310243", "contact_space_group": "Cmcm", "spin": "none, so any magnetic order is left out", "terminating_element": null, "segregated_element": null, "method": "Periodic cells of alternating semiconductor and contact, each with two interfaces and its own orientation of the contact, which takes the strain. The learned potential PET-MAD chose each cell's endings and arrangement. Our DFT code then relaxed all but the semiconductor's middle in r²SCAN (PAW, 480 eV). A barrier joins r²SCAN's Fermi level to the bulk's HSE06 band edges through the electrostatic potential in that middle, with spin–orbit coupling in the valence edge. It is the named face's, and the interface energy is the mean of that face's and the opposite one's. The interface energy is against the bulk semiconductor and the strained contact, whose strain energy is the learned potential's, at the chemical potentials given, which are in the middle of any range that is left free, and against the pure element for any added atoms. That with no reservoir has each cell at the potentials that favour it least, of those that the two crystals allow. A relaxation has settled once its forces are under 0.12 eV/Å and the next step promises under 0.03 eV, or once they are under 0.35 eV/Å and two steps have gained under 0.03 eV.", "check_against_measurements": {"summary": "This method failed its comparison with measurements on such contacts. Against published electron barriers of 28 contacts on ZnO and β-Ga₂O₃, it was 0.57 eV off (root mean square), and 0.28 eV too low on average. The difference between two contacts was 0.75 eV off, which is worse than the 0.25 eV of predicting none, as it makes barriers vary with the metal far more than measured ones do. Compounds and interface energies are unchecked. That comparison came before the search was made to favour stoichiometric faces, and a rerun of most of its cases was still worse than predicting none. The calculated gaps of ZnO and β-Ga₂O₃ are only 2.50 and 4.19 eV, against a measured 3.35 (as quoted in Allen's thesis, University of Canterbury, 2008) and 4.88 (as quoted by Mock et al., Physical Review B 96, 245205, 2017), so hole barriers are probably too low. So these values are this method's, and aren't known to be a real contact's.", "properties": {}}, "notes": ["on this polar face the barrier is rough, as the potential's slope in the semiconductor's middle is followed in a straight line to the face", "every interface is clean and at 0 K; the search lets the outer 3 to 4 Å of each crystal mix, which for a reactive metal can take up most or all of the contact, as that may be only 11 Å thick", "the search is short and can miss the lowest arrangement, and the barriers have no image lowering or band bending", "the k-mesh is shifted to leave out the zone's centre, so states at a band's very edge aren't sampled; a negative barrier means that the Fermi level lies in the band, and its size is rough", "VASP supplied the band edges' small steps from the k-mesh to the true extrema, and the spin–orbit shift", "in choosing the cells, any more or less O than a stoichiometric face has was priced at whichever end of the semiconductor's range of chemical potentials favours it least", "the search could add or remove outer atoms, so the element that meets the contact needn't be the one that usually ends this face"], "caution": "Some of these results are doubtful; see the notes after them.", "electron_barrier_eV": -0.74, "hole_barrier_eV": 3.24, "hse06_band_gap_eV": 2.5, "interface_energy_J_per_m2": -5.42, "interface_energy_with_no_reservoir_J_per_m2": -2.58, "values_are": "means over the cells", "cells_without_a_result": 0, "barrier_standard_error_eV": 0.19, "barrier_standard_error_is": "from the 0.27 eV by which such a contact's cells usually scatter", "chemical_potentials_against_the_elements_eV": {"Zn": -1.64, "O": -1.64, "Sc": -0.7, "Ga": -0.7}, "cells": [{"contact_face": "(010)", "contact_strains_percent": [5.9, -4.1], "area_angstrom2": 63.6, "formula": "Ga16O63Sc28Zn56", "electron_barrier_eV": -0.63, "hole_barrier_eV": 3.13, "interface_energy_J_per_m2": -5.14, "rough_electron_barrier_at_the_opposite_face_eV": -0.05, "depth_of_the_deepest_atom_whose_bonding_differs_from_the_bulks_angstrom": 5.5, "k_mesh": [4, 4, 1], "largest_force_eV_per_angstrom": 0.052, "relaxation_settled": true, "thickest_mixed_layer_angstrom": 2.9, "contact_atoms": 44, "contact_atoms_over_3.6_angstrom_from_the_semiconductors": 16, "structure_from_the_learned_potential": {"lattice_angstrom": [[-1.619, 8.415, 0.0], [-6.478, -5.61, 0.0], [-1.849, -4.464, 36.837]], "species": ["Ga", "Ga", "Ga", "Ga", "Sc", "Sc", "Sc", "Sc", "O", "O", "O", "O", "O", "Sc", "O", "Sc", "Sc", "Sc", "O", "Sc", "Zn", "Sc", "Zn", "Zn", "Zn", "Zn", "Zn", "Zn", "O", "O", "O", "O", "O", "O", "O", "Zn", "Zn", "Zn", "Zn", "Zn", "Zn", "Zn", "O", "O", "O", "O", "O", "O", "O", "Zn", "Zn", "Zn", "Zn", "Zn", "Zn", "Zn", "O", "O", "O", "O", "O", "O", "O", "Zn", "Zn", "Zn", "Zn", "Zn", "Zn", "Zn", "O", "O", "O", "O", "O", "O", "O", "Zn", "Zn", "Zn", "Zn", "Zn", "Zn", "Zn", "O", "O", "O", "O", "O", "O", "O", "Zn", "Zn", "Zn", "Zn", "Zn", "Zn", "Zn", "O", "O", "O", "O", "O", "O", "O", "Zn", "Zn", "Zn", "Zn", "Zn", "Zn", "Zn", "Zn", "Zn", "Zn", "Zn", "O", "Zn", "Zn", "O", "Zn", "O", "O", "O", "O", "Sc", "Sc", "O", "Sc", "Sc", "O", "O", "Sc", "Sc", "O", "O", "O", "O", "O", "Sc", "Sc", "Sc", "Sc", "Ga", "Ga", "Ga", "Ga", "Ga", "Ga", "Ga", "Ga", "Sc", "Sc", "Sc", "Sc", "Sc", "Sc", "Sc", "Sc", "Ga", "Ga", "Ga", "Ga"], "cartesian_positions_angstrom": [[-5.652, -4.42, -15.785], [-2.533, -1.556, -15.702], [-5.139, 1.323, -15.653], [-1.698, 4.388, -15.511], [-4.578, 4.092, -15.252], [-5.403, -1.562, -15.044], [-2.093, 1.232, -14.824], [-1.506, 7.177, -14.036], [-0.584, 0.654, -13.332], [-4.699, 4.094, -13.167], [-5.143, -2.218, -13.13], [-2.574, 2.445, -13.125], [-2.8, 6.294, -12.851], [-4.594, 1.785, -12.885], [-3.315, 0.145, -13.004], [-5.174, -4.252, -12.746], [-3.179, -1.783, -12.66], [-2.681, 4.338, -12.546], [-6.577, 2.036, -12.43], [-1.816, 1.024, -11.837], [-6.316, -1.615, -11.341], [-6.76, 1.648, -10.382], [-4.365, -0.663, -10.119], [-4.946, 4.776, -10.145], [-6.129, -3.876, -10.087], [-3.716, 2.234, -10.048], [-1.702, -1.258, -10.037], [-1.979, 4.631, -9.981], [-6.507, 1.833, -8.373], [-4.79, -0.873, -8.16], [-6.429, -3.737, -8.143], [-4.886, 4.68, -8.123], [-3.278, 1.923, -8.13], [-1.609, 4.645, -8.07], [-1.624, -0.988, -8.044], [-6.445, -0.022, -7.543], [-1.622, 8.399, -7.537], [-4.843, -2.73, -7.502], [-1.6, 2.758, -7.508], [-4.943, 2.815, -7.512], [-3.192, 0.055, -7.475], [-3.26, 5.557, -7.433], [-4.862, -2.787, -5.541], [-6.471, 0.007, -5.582], [-3.23, 0.018, -5.518], [-4.887, 2.8, -5.563], [0.014, -0.006, -5.575], [-1.614, 2.791, -5.543], [-3.238, 5.595, -5.487], [-6.47, -3.749, -4.9], [-1.599, 4.662, -4.9], [-4.853, -0.92, -4.895], [-6.489, 1.856, -4.888], [-1.611, -0.933, -4.898], [-3.25, 1.891, -4.896], [-4.878, 4.67, -4.891], [-6.478, -3.74, -2.929], [-1.619, 4.675, -2.929], [-4.858, -0.935, -2.929], [-6.478, 1.87, -2.929], [-1.619, -0.935, -2.929], [-3.239, 1.87, -2.929], [-4.858, 4.675, -2.929], [-4.858, -2.805, -2.296], [-6.478, 0.0, -2.296], [-3.239, 0.0, -2.296], [-4.858, 2.805, -2.296], [0.0, 0.0, -2.296], [-1.619, 2.805, -2.296], [-3.239, 5.61, -2.296], [-4.858, -2.805, -0.316], [-6.478, 0.0, -0.316], [-3.239, 0.0, -0.316], [-4.858, 2.805, -0.316], [0.0, 0.0, -0.316], [-1.619, 2.805, -0.316], [-3.239, 5.61, -0.316], [-6.478, -3.74, 0.316], [-1.619, 4.675, 0.316], [-4.858, -0.935, 0.316], [-6.478, 1.87, 0.316], [-1.619, -0.935, 0.316], [-3.239, 1.87, 0.316], [-4.858, 4.675, 0.316], [-6.478, -3.74, 2.296], [-1.619, 4.675, 2.296], [-4.858, -0.935, 2.296], [-6.478, 1.87, 2.296], [-1.619, -0.935, 2.296], [-3.239, 1.87, 2.296], [-4.858, 4.675, 2.296], [-4.858, -2.805, 2.929], [-6.478, 0.0, 2.929], [-3.239, 0.0, 2.929], [-4.858, 2.805, 2.929], [0.0, 0.0, 2.929], [-1.619, 2.805, 2.929], [-3.239, 5.61, 2.929], [-4.94, -2.878, 4.976], [-6.441, 0.015, 4.93], [-3.232, -0.043, 4.914], [-4.857, 2.84, 4.951], [-0.002, 0.05, 4.952], [-1.646, 2.798, 4.865], [-3.196, 5.61, 4.924], [-6.589, -3.733, 5.872], [-1.552, 4.61, 5.589], [-4.85, -1.006, 5.532], [-6.496, 1.896, 5.341], [-1.607, -0.924, 5.603], [-3.224, 1.848, 5.543], [-4.873, 4.76, 5.552], [-1.892, 2.101, 7.7], [-4.238, 3.452, 7.672], [-2.858, 5.533, 7.531], [-1.093, -0.364, 7.937], [-4.893, -0.961, 7.538], [-6.932, -1.103, 7.928], [-3.716, -2.333, 8.37], [-5.568, 2.112, 8.205], [-4.157, 0.811, 7.735], [-0.376, 0.083, 9.671], [-4.777, -3.609, 9.543], [-6.662, -1.372, 9.803], [-2.288, 2.175, 9.669], [-6.41, 2.744, 9.841], [-0.304, 2.238, 10.189], [-2.77, -1.846, 10.11], [-2.926, 7.405, 11.14], [-5.382, 5.268, 11.285], [-6.923, 1.404, 11.332], [-4.872, 3.175, 11.276], [-6.994, -0.597, 11.538], [-3.04, 2.265, 11.477], [-1.216, 3.015, 11.999], [-5.613, -4.29, 11.909], [-2.634, 5.457, 11.868], [-2.746, 0.313, 12.007], [-5.059, -1.662, 12.318], [-6.245, 2.57, 12.87], [-6.314, -3.075, 13.372], [-3.814, -0.504, 13.48], [-2.755, 5.265, 13.809], [-0.696, -0.415, 14.409], [-3.597, 2.558, 14.486], [-6.505, -0.106, 14.514], [-5.367, 4.974, 14.566], [-1.294, 6.616, 16.295], [-4.325, 3.885, 16.533], [-2.055, 1.042, 15.912], [-5.191, -1.79, 15.964], [-2.42, -1.714, 16.644], [-5.628, -4.597, 16.525], [-4.858, 1.021, 16.597], [-1.522, 3.795, 16.506], [-1.178, 6.694, 19.001], [-4.387, 3.785, 19.228], [-1.989, 1.076, 18.9], [-5.17, -1.842, 18.885], [-2.445, -1.703, 19.672], [-5.677, -4.56, 19.522], [-4.834, 0.924, 19.398], [-1.454, 3.862, 19.28]]}, "structure_relaxed_in_r2scan": {"lattice_angstrom": [[-1.619, 8.415, 0.0], [-6.478, -5.61, 0.0], [-1.874, -4.496, 36.804]], "species": ["Ga", "Ga", "Ga", "Ga", "Sc", "Sc", "Sc", "Sc", "O", "O", "O", "O", "O", "Sc", "O", "Sc", "Sc", "Sc", "O", "Sc", "Zn", "Sc", "Zn", "Zn", "Zn", "Zn", "Zn", "Zn", "O", "O", "O", "O", "O", "O", "O", "Zn", "Zn", "Zn", "Zn", "Zn", "Zn", "Zn", "O", "O", "O", "O", "O", "O", "O", "Zn", "Zn", "Zn", "Zn", "Zn", "Zn", "Zn", "O", "O", "O", "O", "O", "O", "O", "Zn", "Zn", "Zn", "Zn", "Zn", "Zn", "Zn", "O", "O", "O", "O", "O", "O", "O", "Zn", "Zn", "Zn", "Zn", "Zn", "Zn", "Zn", "O", "O", "O", "O", "O", "O", "O", "Zn", "Zn", "Zn", "Zn", "Zn", "Zn", "Zn", "O", "O", "O", "O", "O", "O", "O", "Zn", "Zn", "Zn", "Zn", "Zn", "Zn", "Zn", "Zn", "Zn", "Zn", "Zn", "O", "Zn", "Zn", "O", "Zn", "O", "O", "O", "O", "Sc", "Sc", "O", "Sc", "Sc", "O", "O", "Sc", "Sc", "O", "O", "O", "O", "O", "Sc", "Sc", "Sc", "Sc", "Ga", "Ga", "Ga", "Ga", "Ga", "Ga", "Ga", "Ga", "Sc", "Sc", "Sc", "Sc", "Sc", "Sc", "Sc", "Sc", "Ga", "Ga", "Ga", "Ga"], "cartesian_positions_angstrom": [[-5.69, -4.395, -15.773], [-2.602, -1.522, -15.692], [-5.109, 1.31, -15.622], [-1.735, 4.26, -15.48], [-4.61, 4.114, -15.239], [-5.448, -1.566, -14.975], [-2.043, 1.246, -14.773], [-1.506, 7.13, -14.067], [-0.587, 0.588, -13.292], [-4.71, 4.051, -13.2], [-5.176, -2.267, -13.103], [-2.568, 2.38, -13.07], [-2.814, 6.225, -12.92], [-4.592, 1.707, -12.923], [-3.315, 0.093, -13.017], [-5.196, -4.312, -12.726], [-3.176, -1.834, -12.703], [-2.727, 4.266, -12.518], [-6.559, 1.98, -12.435], [-1.844, 0.97, -11.8], [-6.227, -1.668, -11.269], [-6.73, 1.578, -10.399], [-4.342, -0.415, -10.148], [-4.843, 4.844, -10.116], [-6.17, -3.965, -10.057], [-3.685, 2.327, -10.043], [-1.619, -1.254, -10.02], [-1.924, 4.664, -9.981], [-6.502, 1.833, -8.368], [-4.795, -0.853, -8.183], [-6.43, -3.74, -8.133], [-4.886, 4.698, -8.116], [-3.285, 1.938, -8.116], [-1.615, 4.643, -8.05], [-1.634, -0.979, -8.009], [-6.446, -0.018, -7.549], [-1.618, 8.39, -7.547], [-4.849, -2.703, -7.526], [-1.605, 2.758, -7.509], [-4.949, 2.824, -7.519], [-3.203, 0.065, -7.479], [-3.253, 5.568, -7.419], [-4.864, -2.779, -5.55], [-6.471, 0.011, -5.576], [-3.233, 0.024, -5.511], [-4.89, 2.809, -5.561], [0.018, -0.002, -5.571], [-1.612, 2.792, -5.532], [-3.239, 5.596, -5.468], [-6.465, -3.746, -4.908], [-1.596, 4.663, -4.904], [-4.854, -0.916, -4.9], [-6.488, 1.861, -4.892], [-1.611, -0.924, -4.906], [-3.252, 1.898, -4.902], [-4.884, 4.678, -4.897], [-6.478, -3.74, -2.929], [-1.619, 4.675, -2.929], [-4.858, -0.935, -2.929], [-6.478, 1.87, -2.929], [-1.619, -0.935, -2.929], [-3.239, 1.87, -2.929], [-4.858, 4.675, -2.929], [-4.858, -2.805, -2.296], [-6.478, 0.0, -2.296], [-3.239, 0.0, -2.296], [-4.858, 2.805, -2.296], [0.0, 0.0, -2.296], [-1.619, 2.805, -2.296], [-3.239, 5.61, -2.296], [-4.858, -2.805, -0.316], [-6.478, 0.0, -0.316], [-3.239, 0.0, -0.316], [-4.858, 2.805, -0.316], [0.0, 0.0, -0.316], [-1.619, 2.805, -0.316], [-3.239, 5.61, -0.316], [-6.478, -3.74, 0.316], [-1.619, 4.675, 0.316], [-4.858, -0.935, 0.316], [-6.478, 1.87, 0.316], [-1.619, -0.935, 0.316], [-3.239, 1.87, 0.316], [-4.858, 4.675, 0.316], [-6.478, -3.74, 2.296], [-1.619, 4.675, 2.296], [-4.858, -0.935, 2.296], [-6.478, 1.87, 2.296], [-1.619, -0.935, 2.296], [-3.239, 1.87, 2.296], [-4.858, 4.675, 2.296], [-4.858, -2.805, 2.929], [-6.478, 0.0, 2.929], [-3.239, 0.0, 2.929], [-4.858, 2.805, 2.929], [0.0, 0.0, 2.929], [-1.619, 2.805, 2.929], [-3.239, 5.61, 2.929], [-4.934, -2.853, 4.971], [-6.437, 0.013, 4.932], [-3.203, -0.04, 4.907], [-4.836, 2.815, 4.926], [0.007, 0.063, 4.95], [-1.652, 2.822, 4.878], [-3.196, 5.611, 4.931], [-6.586, -3.705, 5.795], [-1.56, 4.649, 5.601], [-4.819, -0.982, 5.548], [-6.485, 1.897, 5.308], [-1.587, -0.931, 5.598], [-3.212, 1.844, 5.582], [-4.873, 4.726, 5.506], [-1.952, 2.13, 7.778], [-4.564, 3.714, 7.783], [-2.873, 5.512, 7.655], [-1.055, -0.383, 7.994], [-4.87, -0.883, 7.559], [-6.886, -1.182, 7.918], [-3.778, -2.171, 8.573], [-5.583, 2.174, 8.312], [-4.204, 0.935, 7.737], [-0.398, 0.077, 9.719], [-4.749, -3.612, 9.58], [-6.666, -1.373, 9.794], [-2.319, 2.157, 9.698], [-6.438, 2.754, 9.991], [-0.316, 2.242, 10.223], [-2.785, -1.812, 10.224], [-2.909, 7.416, 11.272], [-5.387, 5.27, 11.402], [-6.982, 1.396, 11.425], [-4.895, 3.154, 11.369], [-7.006, -0.62, 11.58], [-3.053, 2.278, 11.54], [-1.2, 3.003, 11.974], [-5.636, -4.305, 11.908], [-2.67, 5.428, 11.923], [-2.741, 0.334, 12.052], [-5.074, -1.655, 12.313], [-6.263, 2.552, 12.977], [-6.354, -3.089, 13.41], [-3.831, -0.481, 13.514], [-2.778, 5.252, 13.855], [-0.741, -0.398, 14.404], [-3.512, 2.532, 14.505], [-6.541, -0.197, 14.516], [-5.403, 5.037, 14.561], [-1.303, 6.609, 16.286], [-4.381, 3.883, 16.503], [-2.064, 1.015, 16.003], [-5.223, -1.8, 15.999], [-2.455, -1.704, 16.676], [-5.672, -4.592, 16.53], [-4.855, 1.004, 16.611], [-1.554, 3.771, 16.553], [-1.182, 6.663, 18.974], [-4.418, 3.77, 19.207], [-2.029, 1.059, 18.955], [-5.195, -1.863, 18.917], [-2.455, -1.705, 19.624], [-5.703, -4.572, 19.476], [-4.832, 0.923, 19.459], [-1.481, 3.821, 19.316]]}}, {"contact_face": "(010)", "contact_strains_percent": [1.3, -4.5], "area_angstrom2": 45.4, "formula": "Ga12O53Sc19Zn45", "electron_barrier_eV": -0.85, "hole_barrier_eV": 3.35, "interface_energy_J_per_m2": -5.7, "rough_electron_barrier_at_the_opposite_face_eV": -0.22, "depth_of_the_deepest_atom_whose_bonding_differs_from_the_bulks_angstrom": 5.1, "k_mesh": [6, 4, 1], "largest_force_eV_per_angstrom": 0.113, "relaxation_settled": true, "thickest_mixed_layer_angstrom": 2.7, "contact_atoms": 31, "contact_atoms_over_3.6_angstrom_from_the_semiconductors": 12, "structure_from_the_learned_potential": {"lattice_angstrom": [[0.0, 5.61, 0.0], [-8.097, -2.805, 0.0], [-1.814, -1.941, 38.253]], "species": ["Ga", "Ga", "Ga", "Sc", "Sc", "Sc", "O", "Zn", "O", "O", "Sc", "Sc", "O", "O", "O", "Sc", "O", "Zn", "Zn", "Zn", "Zn", "O", "O", "O", "O", "O", "Zn", "Zn", "Zn", "Zn", "Zn", "O", "O", "O", "O", "O", "Zn", "Zn", "Zn", "Zn", "Zn", "O", "O", "O", "O", "O", "Zn", "Zn", "Zn", "Zn", "Zn", "O", "O", "O", "O", "O", "Zn", "Zn", "Zn", "Zn", "Zn", "O", "O", "O", "O", "O", "Zn", "Zn", "Zn", "Zn", "Zn", "O", "O", "O", "O", "O", "Zn", "Zn", "Zn", "Zn", "Zn", "Zn", "Zn", "Zn", "Zn", "O", "O", "Zn", "O", "O", "O", "O", "Zn", "Zn", "Zn", "O", "Zn", "O", "O", "Sc", "O", "Zn", "O", "O", "Sc", "Sc", "Sc", "O", "O", "O", "O", "Sc", "Sc", "Sc", "Ga", "Ga", "Ga", "Ga", "Ga", "Ga", "Sc", "Sc", "Sc", "Sc", "Sc", "Sc", "Ga", "Ga", "Ga"], "cartesian_positions_angstrom": [[-0.906, 1.367, -15.557], [-3.567, 4.224, -15.37], [-6.199, 1.391, -15.329], [-0.814, 4.25, -14.853], [-6.346, -1.404, -14.69], [-3.497, 1.405, -14.64], [-0.487, 4.687, -12.936], [-3.434, 3.815, -12.895], [-7.213, -0.928, -12.907], [-2.873, 1.76, -12.746], [-0.939, 0.999, -12.623], [-6.872, 0.881, -12.218], [-3.317, 3.846, -10.925], [-5.159, 0.92, -10.914], [-1.462, 0.899, -10.654], [-3.336, 1.798, -10.563], [-7.929, 0.84, -10.51], [-5.159, -1.056, -10.161], [-1.548, 4.556, -10.139], [-7.757, -1.113, -9.912], [-6.476, 2.262, -9.871], [-3.271, 1.883, -8.448], [-1.639, 4.648, -8.186], [-4.839, -0.907, -8.199], [-0.009, 1.835, -8.004], [-6.45, 1.871, -7.983], [-3.234, 0.047, -7.58], [-1.671, 2.77, -7.547], [-4.784, 2.836, -7.504], [-6.455, -0.02, -7.44], [-0.047, 5.554, -7.415], [-6.468, -0.003, -5.492], [-3.237, 0.019, -5.614], [-4.828, 2.815, -5.558], [-0.015, -0.011, -5.477], [-1.645, 2.8, -5.583], [-0.018, 1.88, -4.901], [-4.835, -0.927, -4.897], [-6.458, 1.882, -4.898], [-1.65, 4.66, -4.899], [-3.234, 1.857, -4.889], [0.0, 1.87, -2.929], [-4.858, -0.935, -2.929], [-6.478, 1.87, -2.929], [-1.619, 4.675, -2.929], [-3.239, 1.87, -2.929], [-6.478, 0.0, -2.296], [-3.239, 0.0, -2.296], [-4.858, 2.805, -2.296], [0.0, 0.0, -2.296], [-1.619, 2.805, -2.296], [-6.478, 0.0, -0.316], [-3.239, 0.0, -0.316], [-4.858, 2.805, -0.316], [0.0, 0.0, -0.316], [-1.619, 2.805, -0.316], [0.0, 1.87, 0.316], [-4.858, -0.935, 0.316], [-6.478, 1.87, 0.316], [-1.619, 4.675, 0.316], [-3.239, 1.87, 0.316], [0.0, 1.87, 2.296], [-4.858, -0.935, 2.296], [-6.478, 1.87, 2.296], [-1.619, 4.675, 2.296], [-3.239, 1.87, 2.296], [-6.478, 0.0, 2.929], [-3.239, 0.0, 2.929], [-4.858, 2.805, 2.929], [0.0, 0.0, 2.929], [-1.619, 2.805, 2.929], [-6.466, -0.008, 4.926], [-3.245, -0.013, 4.949], [-4.844, 2.819, 4.996], [-0.057, 0.009, 4.895], [-1.6, 2.79, 4.907], [0.004, 1.857, 5.649], [-4.862, -0.91, 5.571], [-6.528, 1.887, 5.432], [-1.615, 4.657, 5.635], [-3.208, 1.858, 5.494], [-6.82, -0.018, 7.724], [-8.082, -2.292, 7.779], [-2.765, -0.2, 7.823], [-1.45, 3.117, 7.626], [-6.623, 1.936, 7.454], [-3.092, 1.831, 7.636], [-4.899, 2.704, 7.88], [-4.871, -0.812, 7.763], [-1.27, 5.946, 9.319], [-0.095, 2.783, 9.244], [-4.74, 2.854, 9.852], [-2.758, 2.001, 9.782], [-4.947, -0.861, 9.855], [-0.632, 4.326, 10.19], [-3.814, 0.553, 10.619], [-7.994, -1.317, 10.772], [-7.336, 2.387, 11.297], [-6.194, -0.371, 11.33], [-5.45, 1.722, 11.344], [-2.167, 3.351, 11.211], [-2.651, -0.462, 11.769], [-1.249, 0.923, 12.324], [-4.61, 2.807, 12.964], [-2.567, 2.285, 13.016], [0.021, 5.153, 13.224], [-5.459, -0.808, 13.189], [-3.604, 0.053, 13.462], [-6.602, 0.933, 13.742], [-1.345, 3.7, 13.874], [-6.946, -1.832, 14.102], [-5.51, 2.189, 15.019], [0.194, 2.61, 15.088], [-2.705, -0.669, 15.187], [-2.646, 2.097, 16.112], [-5.295, -0.612, 16.288], [-0.088, 5.262, 16.299], [-1.351, 3.647, 17.671], [-6.724, -1.908, 17.796], [-3.965, 0.777, 17.765], [-1.322, 0.924, 18.434], [-6.714, 0.906, 18.262], [-4.012, 3.539, 18.319], [-1.286, 3.653, 20.594], [-6.714, -1.97, 20.646], [-4.037, 0.849, 20.603], [-1.284, 0.856, 21.264], [-6.708, 0.831, 21.295], [-4.032, 3.641, 21.164]]}, "structure_relaxed_in_r2scan": {"lattice_angstrom": [[0.0, 5.61, 0.0], [-8.097, -2.805, 0.0], [-1.805, -1.967, 38.198]], "species": ["Ga", "Ga", "Ga", "Sc", "Sc", "Sc", "O", "Zn", "O", "O", "Sc", "Sc", "O", "O", "O", "Sc", "O", "Zn", "Zn", "Zn", "Zn", "O", "O", "O", "O", "O", "Zn", "Zn", "Zn", "Zn", "Zn", "O", "O", "O", "O", "O", "Zn", "Zn", "Zn", "Zn", "Zn", "O", "O", "O", "O", "O", "Zn", "Zn", "Zn", "Zn", "Zn", "O", "O", "O", "O", "O", "Zn", "Zn", "Zn", "Zn", "Zn", "O", "O", "O", "O", "O", "Zn", "Zn", "Zn", "Zn", "Zn", "O", "O", "O", "O", "O", "Zn", "Zn", "Zn", "Zn", "Zn", "Zn", "Zn", "Zn", "Zn", "O", "O", "Zn", "O", "O", "O", "O", "Zn", "Zn", "Zn", "O", "Zn", "O", "O", "Sc", "O", "Zn", "O", "O", "Sc", "Sc", "Sc", "O", "O", "O", "O", "Sc", "Sc", "Sc", "Ga", "Ga", "Ga", "Ga", "Ga", "Ga", "Sc", "Sc", "Sc", "Sc", "Sc", "Sc", "Ga", "Ga", "Ga"], "cartesian_positions_angstrom": [[-0.894, 1.388, -15.518], [-3.573, 4.275, -15.348], [-6.204, 1.368, -15.308], [-0.827, 4.246, -14.843], [-6.35, -1.426, -14.645], [-3.501, 1.457, -14.612], [-0.471, 4.687, -12.926], [-3.583, 3.798, -12.918], [-7.205, -0.931, -12.854], [-2.901, 1.707, -12.703], [-0.94, 0.998, -12.664], [-6.856, 0.91, -12.281], [-3.331, 3.843, -10.901], [-5.17, 0.908, -10.878], [-1.417, 0.902, -10.647], [-3.315, 1.781, -10.607], [-7.912, 0.841, -10.512], [-5.148, -1.052, -10.163], [-1.542, 4.554, -10.161], [-7.762, -1.088, -9.925], [-6.479, 2.247, -9.873], [-3.266, 1.87, -8.464], [-1.636, 4.641, -8.195], [-4.846, -0.92, -8.195], [-0.004, 1.828, -8.009], [-6.453, 1.863, -7.984], [-3.235, 0.041, -7.598], [-1.675, 2.763, -7.567], [-4.781, 2.822, -7.521], [-6.455, -0.026, -7.445], [-0.046, 5.549, -7.425], [-6.468, -0.009, -5.492], [-3.236, 0.014, -5.62], [-4.828, 2.809, -5.564], [-0.015, -0.018, -5.481], [-1.645, 2.797, -5.592], [-0.02, 1.876, -4.904], [-4.832, -0.933, -4.901], [-6.457, 1.878, -4.901], [-1.651, 4.656, -4.903], [-3.233, 1.854, -4.893], [0.0, 1.87, -2.929], [-4.858, -0.935, -2.929], [-6.478, 1.87, -2.929], [-1.619, 4.675, -2.929], [-3.239, 1.87, -2.929], [-6.478, 0.0, -2.296], [-3.239, 0.0, -2.296], [-4.858, 2.805, -2.296], [0.0, 0.0, -2.296], [-1.619, 2.805, -2.296], [-6.478, 0.0, -0.316], [-3.239, 0.0, -0.316], [-4.858, 2.805, -0.316], [0.0, 0.0, -0.316], [-1.619, 2.805, -0.316], [0.0, 1.87, 0.316], [-4.858, -0.935, 0.316], [-6.478, 1.87, 0.316], [-1.619, 4.675, 0.316], [-3.239, 1.87, 0.316], [0.0, 1.87, 2.296], [-4.858, -0.935, 2.296], [-6.478, 1.87, 2.296], [-1.619, 4.675, 2.296], [-3.239, 1.87, 2.296], [-6.478, 0.0, 2.929], [-3.239, 0.0, 2.929], [-4.858, 2.805, 2.929], [0.0, 0.0, 2.929], [-1.619, 2.805, 2.929], [-6.474, -0.01, 4.924], [-3.241, -0.008, 4.943], [-4.842, 2.831, 4.984], [-0.053, 0.002, 4.886], [-1.609, 2.789, 4.892], [-0.005, 1.855, 5.65], [-4.857, -0.898, 5.608], [-6.516, 1.89, 5.44], [-1.619, 4.65, 5.648], [-3.216, 1.861, 5.516], [-6.811, -0.014, 7.772], [-8.097, -2.337, 7.776], [-2.735, -0.194, 7.873], [-1.439, 3.062, 7.626], [-6.618, 1.93, 7.458], [-3.1, 1.826, 7.65], [-4.904, 2.708, 7.928], [-4.875, -0.816, 7.752], [-1.276, 5.899, 9.287], [-0.092, 2.748, 9.257], [-4.767, 2.858, 9.886], [-2.815, 2.05, 9.826], [-4.941, -0.85, 9.87], [-0.62, 4.306, 10.21], [-3.818, 0.566, 10.625], [-7.98, -1.314, 10.823], [-7.344, 2.39, 11.295], [-6.19, -0.382, 11.34], [-5.47, 1.704, 11.417], [-2.152, 3.368, 11.226], [-2.651, -0.445, 11.778], [-1.238, 0.929, 12.318], [-4.596, 2.817, 12.971], [-2.57, 2.278, 13.069], [0.019, 5.148, 13.263], [-5.451, -0.811, 13.229], [-3.585, 0.071, 13.458], [-6.562, 0.959, 13.665], [-1.362, 3.732, 13.891], [-6.943, -1.833, 14.122], [-5.504, 2.186, 15.014], [0.16, 2.586, 15.118], [-2.677, -0.633, 15.185], [-2.712, 2.158, 16.073], [-5.304, -0.575, 16.245], [-0.019, 5.172, 16.305], [-1.36, 3.632, 17.699], [-6.724, -1.898, 17.787], [-3.962, 0.803, 17.749], [-1.32, 0.909, 18.359], [-6.696, 0.88, 18.295], [-4.029, 3.571, 18.315], [-1.302, 3.626, 20.565], [-6.72, -1.984, 20.622], [-4.024, 0.893, 20.595], [-1.286, 0.839, 21.205], [-6.712, 0.83, 21.299], [-4.048, 3.689, 21.139]]}}], "notes_on_the_results": {"notes": ["in cells 1 and 2 one or more of the contact's atoms have at least four O neighbours, as in their oxide, which the mixed layer's thickness can miss; the barrier is that of this reacted interface", "in cells 1 and 2 the two interfaces together hold much more O than the semiconductor's formula gives, as the search could add and remove atoms; a real contact with less O to draw on could have another barrier", "at electron barriers under 0.37 eV the Fermi level is inside r²SCAN's own conduction band, whose electrons may hold the barrier up", "in all of its cells the two crystals have mixed, so the interface isn't abrupt: the barrier there is that of the mixed layer found, and not of the contact's own crystal and face, and the interface energy includes the heat of that reaction, as far as this thin cell and short search let it go", "the search could add or remove atoms at the chemical potentials given, as if from a reservoir, and the interface energy includes what that gained; had the two crystals been their only source, with pure elements left over, the same cells would give −2.58 J/m², or less if those elements reacted in turn"]}, "run_times": ["structure search with the learned potential PET-MAD, 2 runs (129 to 163 atoms): 758 to 781 s each on 16 vCPUs (AMD EPYC).", "r²SCAN relaxation in our DFT code, 2 runs (129 to 163 atoms): 129 to 464 s each on 16 vCPUs (AMD EPYC, Intel Xeon).", "r²SCAN single point in our DFT code (163 atoms): 1,271 s on 16 vCPUs (Intel Xeon).", "r²SCAN single point in our DFT code (129 atoms): 170 s on 16 vCPUs (AMD EPYC)."]}